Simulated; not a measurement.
{"formula": "Cu6OF11", "space_group": "P1", "property": "Bader charges", "method": {"name": "r²SCAN, with Bader's analysis of the density", "program": "our DFT code", "known_error": "In our tests on over 100 crystals, our DFT code's and VASP's mean charges of an element differed by 0.01 e in the median, and by about 0.3 e at most, in perchlorates, where our DFT code's match a calculation with all the electrons."}, "notes": ["Sites are numbered by element in the order of the structure's list, and are given only where an element's atoms differ by 0.05 e or more.", "A Bader charge is not an oxidation state: in a salt it's usually smaller, and in an alloy it also counts how the atoms share the space.", "Our own script averages the atoms' charges, and gives any maximum of the density on a bond between two like atoms of a non-metal or metalloid to those atoms.", "The remaining notes are on the crystal's structure and ground state.", "r²SCAN can choose the wrong magnetic order, or give one to a crystal that really has none."], "caution": "The crystal's structure or ground state is in some doubt; see the notes after the results.", "structure": {"cell": {"a": 3.2, "b": 4.571, "c": 13.791, "alpha": 88.78, "beta": 89.32, "gamma": 84.12}, "sites": [["Cu", "1a", 0, 0, 0], ["Cu", "1a", 0.0083, 0.0267, 0.6598], ["Cu", "1a", 0.4614, 0.4699, 0.5067], ["Cu", "1a", 0.4932, 0.4896, 0.1688], ["Cu", "1a", 0.5101, 0.5096, 0.8312], ["Cu", "1a", 0.9861, 0.9791, 0.3376], ["O", "1a", 0.4981, 0.2209, 0.6119], ["F", "1a", 0.0144, 0.7207, 0.568], ["F", "1a", 0.0328, 0.7004, 0.2357], ["F", "1a", 0.0506, 0.722, 0.898], ["F", "1a", 0.4416, 0.7569, 0.4033], ["F", "1a", 0.4544, 0.7809, 0.0671], ["F", "1a", 0.4876, 0.8046, 0.7309], ["F", "1a", 0.5318, 0.1977, 0.2702], ["F", "1a", 0.5442, 0.2195, 0.9334], ["F", "1a", 0.9333, 0.2601, 0.4388], ["F", "1a", 0.9527, 0.2787, 0.1016], ["F", "1a", 0.9715, 0.2951, 0.7677]], "relaxed_in": "r²SCAN", "starting_structure": "a calculated one from the Materials Project"}, "values": {"mean_charges_e": {"Cu": 1.45, "O": -0.88, "F": -0.71}, "charges_of_unlike_sites_e": {"Cu1": 1.43, "Cu2": 1.53, "Cu3": 1.42, "Cu4": 1.43, "Cu5": 1.44, "Cu6": 1.43}, "mean_basin_volumes_Å3": {"Cu": 8.8, "O": 12.3, "F": 12.3}}, "ground_state": {"method": "r²SCAN", "program": "our DFT code", "energy_above_hull_meV_per_atom": 39, "magnetic_order": "antiferromagnetic"}, "notes_on_the_results": {"notes": ["The remaining notes are on the crystal's structure and ground state.", "Without a U, the gap in r²SCAN of a compound with moments on an open d shell can be several times too narrow."]}, "run_times": {"this_property": ["Our DFT code, r²SCAN single point with Bader charges (36 atoms, 112 k-points, spin-polarised): 4.2 min on 16 vCPUs (AMD EPYC)."]}}